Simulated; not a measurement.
{"material": "amorphous SiO₂/largely crystalline HfO₂ with an oxide layer of 50% Pm and 50% Sm, at 10.9×10¹⁴ cations/cm²", "family": "thinner and thicker dipole layers between amorphous silica and largely crystalline hafnia", "design": {"dopant": "Pm", "codopant": "Sm", "share": 50, "cations": 12}, "added_cations_1e14_per_cm2": {"Pm": 5.44, "Sm": 5.44}, "method": "Learned potentials made this structure. NEP89 quenched the two films, and PET-MAD relaxed them, and then, with every mass set to 25 u, melted the middle of the stack at 5000 K, held it at 3200 K for 4.5 ps, cooled it to 1400 K in 9 ps and then to 100 K, and relaxed it. r²SCAN in our DFT code at 500 eV (PAW, Γ point, dipole correction) then relaxed it for up to 12 steps, towards 0.12 eV/Å. Atoms tagged 0 stayed where the potentials put them, and those tagged 2 moved as one body. The undoped stacks' and crystalline oxides' values were calculated beforehand in our DFT code, with the same PAW files. A threshold shift is the vacuum step of a blank, which is the same stack with a layer of HfO₂, less this stack's. The learned potential is poor for open 4f shells, so it melted La in place of Pm, and only the DFT relaxation tells the two apart. There Pm is trivalent, with its 4f electrons held in the core, so their levels are left out of the gap. The learned potential is poor for open 4f shells, so it melted Y in place of Sm, and only the DFT relaxation tells the two apart. There Sm is trivalent, with its 4f electrons held in the core, so their levels are left out of the gap. The blank's layer has as many cations as this one. What HSE06 adds to the blank is taken from a blank with eight. No cell was tested for whether bonds still join the silica to the hafnia.", "check_against_measurements": "At this dose the method failed its check. With La, Al and Y, mean shifts from the blank were 0.37 V off, where predicting no shift gives 0.29, though the three came out in the measured order. From the stack with no layer, which wasn't the check's zero, they were 0.20 V off. The measured values were interpolated or scaled from other doses, and the other elements and quantities are unchecked at this one. No measured shift was compared for Pm. No measured shift was compared for Sm.", "limits": "There is no silicon channel, gate metal or fixed charge, and the layer was put at the interface by hand. The potentials have no explicit long-range electrostatics. PET-MAD's energies favour large dipoles more than r²SCAN's do, so it probably exaggerates differences between layers. The slab's free faces can set its gap. The melt's height is fixed by an assumed volume for each oxide, which the added thickness mostly repeats.", "note": "This is one small glass. Its step scatters from glass to glass by 0.6 to 1.2 V, depending on the layer, so only the mean of many is a prediction. A state's shares are as our DFT code divides it among the atoms, and another division would give other shares.", "caution": "Some of these results are doubtful; see the notes after them.", "zero_of_the_shifts": "The blank only adds HfO₂ to HfO₂, which should shift nothing, yet its vacuum step lies 0.41 ± 0.05 V from that of the stack with no layer, for an unknown cause. So the zero of these shifts is unsure by about that much, and those from the blank were mostly more negative than the measured ones.", "threshold_shift_of_all_cells_V": {"mean": -0.766, "standard_error": 0.071, "cells": 128, "mean_from_the_stack_with_no_layer": -0.356}, "r2SCAN": {"vacuum_step_hafnia_less_silica_eV": -1.781, "slab_gap_eV": 4.183, "highest_filled_state_shares": {"O": 0.94, "Si": 0.01, "Hf": 0.02, "Sm": 0.03, "Pm": 0.01}, "lowest_empty_state_shares": {"O": 0.39, "Si": 0.0, "Hf": 0.6, "Sm": 0.0, "Pm": 0.0}, "threshold_shift_V": -0.023, "largest_force_left_eV_per_angstrom": 0.115, "dopants": {"Pm": {"effective_coordination_number": 4.64, "oxygen_bond_angstrom": 2.325, "share_of_its_oxygens_on_Si": 0.61, "share_of_its_oxygens_on_Hf": 0.39}, "Sm": {"effective_coordination_number": 5.64, "oxygen_bond_angstrom": 2.341, "share_of_its_oxygens_on_Si": 0.47, "share_of_its_oxygens_on_Hf": 0.56}}, "Si_O_Si_bridges": 36, "oxygens_on_one_Si": 24, "O_O_bonds": 0}, "structure_from_the_learned_potentials": {"cell_angstrom": [10.5, 10.5, 31.0], "elements": "O O Si O O O O O O Si Si O Si Si Si O O O Si O O O Si O O O Si Si O O Si O O O Si O Si O O Si O O O O O Si O Si O Si Si O O Si Si Si O O O O O Si O O O O Si Si O O O O Hf Hf O Hf O O Hf O Hf O O Hf Hf O Hf O Hf O O O O O O Hf O O O O O Hf O Hf O O Hf Hf O O Hf O O O O O O O O O Hf O O O O Hf O O Hf Hf Hf O O Hf O Hf Hf O O O O O Hf O O O O Sm O O O Pm Sm O Sm O O O O O Pm Sm O O Sm O Pm Pm O Pm Pm O Sm O", "tags": "100001000111110101000100000111101001000111011101100111001001000100101010111212121111222121222211111122111121212122212122121122121111222222221122111111111111111111111111111111", "positions_angstrom": [[5.838, 4.806, 15.224], [2.27, 1.735, 8.459], [4.449, 5.534, 6.262], [8.019, 7.15, 5.269], [8.524, 3.012, 6.494], [0.959, 4.19, 10.375], [5.318, 6.712, 5.521], [0.569, 9.319, 8.709], [6.514, 10.289, 7.759], [2.972, 0.802, 9.616], [9.16, 9.285, 15.978], [5.883, 8.666, 9.84], [1.357, 3.203, 15.912], [0.475, 0.982, 11.603], [6.81, 8.898, 8.577], [2.486, 3.68, 14.866], [5.598, 1.404, 5.896], [8.36, 9.017, 9.235], [6.651, 0.181, 6.161], [6.735, 7.722, 7.467], [9.37, 0.597, 7.913], [0.834, 1.883, 12.943], [8.494, 4.187, 7.606], [1.124, 5.967, 8.385], [9.398, 8.479, 6.96], [2.342, 7.92, 7.238], [1.857, 1.486, 6.871], [9.968, 3.501, 10.204], [4.178, 1.456, 10.398], [9.87, 9.102, 17.447], [0.031, 6.769, 15.203], [7.057, 4.287, 8.306], [3.747, 4.849, 12.526], [2.818, 5.676, 6.168], [5.484, 4.293, 8.651], [10.075, 8.396, 14.842], [4.62, 2.615, 6.394], [8.17, 0.663, 5.724], [8.886, 5.684, 7.19], [5.762, 8.259, 11.407], [10.433, 10.093, 12.272], [5.211, 6.732, 11.442], [1.88, 10.378, 6.64], [7.669, 2.916, 14.845], [10.027, 1.906, 10.669], [1.34, 5.758, 9.984], [4.791, 5.529, 7.857], [2.776, 4.684, 18.133], [4.789, 9.223, 12.234], [1.972, 9.331, 7.873], [1.638, 6.504, 6.918], [8.98, 4.218, 11.244], [1.567, 1.567, 15.994], [4.225, 5.508, 11.127], [9.27, 1.555, 6.59], [6.573, 7.714, 5.847], [0.402, 6.775, 10.805], [0.367, 1.914, 6.312], [4.869, 4.063, 5.662], [9.599, 6.373, 16.495], [4.868, 2.918, 7.996], [9.285, 6.987, 6.308], [3.149, 9.836, 8.865], [7.579, 8.936, 15.917], [9.59, 3.572, 8.634], [6.321, 9.27, 5.374], [6.046, 3.19, 14.895], [9.541, 9.507, 8.216], [1.859, 0.652, 10.847], [3.066, 2.214, 6.074], [2.915, 5.971, 10.297], [0.346, 6.641, 5.916], [4.868, 4.738, 21.621], [8.324, 4.552, 21.552], [10.172, 0.15, 21.948], [3.142, 0.755, 24.194], [6.668, 0.49, 22.148], [8.392, 9.847, 23.715], [4.936, 10.19, 21.504], [6.641, 7.442, 25.728], [10.084, 1.418, 20.176], [3.501, 8.715, 21.282], [8.659, 7.987, 20.751], [1.153, 10.314, 17.842], [10.142, 6.002, 24.205], [3.138, 4.628, 25.679], [8.396, 3.338, 25.301], [4.344, 8.217, 18.473], [4.894, 8.59, 25.299], [7.112, 7.353, 18.213], [1.394, 7.119, 23.913], [4.891, 1.873, 23.908], [4.893, 7.121, 23.91], [3.14, 9.879, 25.662], [8.295, 5.581, 19.826], [8.206, 9.75, 21.522], [10.083, 5.512, 22.03], [1.364, 0.074, 19.921], [1.647, 6.767, 15.371], [6.286, 8.948, 20.55], [10.141, 7.441, 25.728], [3.142, 6.002, 24.205], [1.172, 7.803, 20.804], [3.152, 7.311, 19.894], [3.156, 5.923, 22.039], [4.858, 0.877, 19.918], [6.641, 6.005, 24.202], [2.973, 1.835, 20.012], [10.146, 2.188, 25.722], [8.462, 0.244, 19.907], [8.392, 8.592, 25.3], [7.658, 3.885, 17.524], [8.397, 4.597, 23.722], [1.396, 1.872, 23.903], [1.388, 9.844, 23.715], [6.43, 3.638, 20.977], [6.644, 9.884, 25.671], [3.475, 5.816, 17.177], [4.898, 9.845, 23.716], [10.147, 4.631, 25.679], [1.574, 9.528, 21.644], [3.142, 2.185, 25.728], [6.694, 5.968, 22.079], [2.884, 0.943, 18.078], [4.888, 4.595, 23.722], [4.892, 3.338, 25.303], [4.928, 6.13, 20.08], [6.643, 4.631, 25.673], [3.279, 8.022, 16.764], [6.849, 6.981, 20.183], [3.664, 1.031, 16.149], [3.543, 3.303, 21.326], [8.391, 7.121, 23.911], [10.144, 0.753, 24.195], [6.642, 2.191, 25.724], [1.392, 8.588, 25.299], [6.642, 0.756, 24.196], [3.145, 7.439, 25.731], [10.142, 9.882, 25.67], [8.394, 1.872, 23.908], [3.053, 0.623, 21.956], [1.203, 2.705, 20.33], [1.395, 3.337, 25.301], [1.392, 4.593, 23.72], [3.384, 0.565, 14.208], [3.738, 3.485, 18.7], [10.311, 3.385, 15.52], [8.751, 2.091, 16.682], [4.742, 9.861, 16.475], [10.311, 1.329, 18.159], [7.195, 8.265, 12.219], [6.161, 2.724, 18.834], [1.061, 0.052, 14.347], [9.939, 6.028, 13.852], [1.494, 4.552, 21.486], [2.095, 9.61, 16.14], [4.423, 7.554, 15.124], [5.081, 4.428, 10.217], [2.06, 5.523, 19.389], [5.476, 2.704, 13.481], [10.129, 7.151, 19.081], [7.449, 5.786, 16.694], [5.174, 2.36, 16.057], [7.114, 0.996, 17.645], [3.68, 5.506, 14.698], [9.091, 2.896, 20.923], [9.478, 7.858, 12.074], [3.567, 2.321, 12.417], [1.809, 8.21, 18.331], [5.613, 9.347, 14.276], [9.432, 3.713, 13.398], [9.555, 0.28, 15.442], [6.343, 9.515, 18.041], [1.559, 3.947, 17.344]]}, "structure_after_r2SCAN": {"cell_angstrom": [10.5, 10.5, 31.0], "elements": "O O Si O O O O O O Si Si O Si Si Si O O O Si O O O Si O O O Si Si O O Si O O O Si O Si O O Si O O O O O Si O Si O Si Si O O Si Si Si O O O O O Si O O O O Si Si O O O O Hf Hf O Hf O O Hf O Hf O O Hf Hf O Hf O Hf O O O O O O Hf O O O O O Hf O Hf O O Hf Hf O O Hf O O O O O O O O O Hf O O O O Hf O O Hf Hf Hf O O Hf O Hf Hf O O O O O Hf O O O O Sm O O O Pm Sm O Sm O O O O O Pm Sm O O Sm O Pm Pm O Pm Pm O Sm O", "tags": "100001000111110101000100000111101001000111011101100111001001000100101010111212121111222121222211111122111121212122212122121122121111222222221122111111111111111111111111111111", "positions_angstrom": [[6.181, 4.852, 14.981], [2.27, 1.735, 8.459], [4.449, 5.534, 6.262], [8.019, 7.15, 5.269], [8.524, 3.012, 6.494], [0.975, 4.21, 10.363], [5.318, 6.712, 5.521], [0.569, 9.319, 8.709], [6.514, 10.289, 7.759], [3.045, 0.814, 9.587], [9.48, 9.317, 15.814], [5.916, 8.528, 9.844], [1.743, 3.181, 15.83], [0.547, 0.996, 11.505], [6.81, 8.898, 8.577], [3.09, 3.424, 14.962], [5.598, 1.404, 5.896], [8.352, 9.035, 9.226], [6.651, 0.181, 6.161], [6.735, 7.722, 7.467], [9.37, 0.597, 7.913], [0.833, 1.927, 12.844], [8.494, 4.187, 7.606], [1.124, 5.967, 8.385], [9.398, 8.479, 6.96], [2.342, 7.92, 7.238], [1.857, 1.486, 6.871], [10.012, 3.463, 10.171], [4.327, 1.423, 10.278], [10.191, 9.185, 17.288], [0.342, 6.789, 15.056], [7.057, 4.287, 8.306], [3.676, 4.66, 12.382], [2.818, 5.676, 6.168], [5.484, 4.293, 8.651], [10.412, 8.42, 14.689], [4.62, 2.615, 6.394], [8.17, 0.663, 5.724], [8.886, 5.684, 7.19], [5.839, 8.17, 11.431], [10.522, 10.064, 12.104], [5.138, 6.69, 11.589], [1.88, 10.378, 6.64], [8.043, 3.039, 14.614], [10.146, 1.845, 10.486], [1.324, 5.782, 9.984], [4.791, 5.529, 7.857], [3.178, 4.734, 17.94], [4.978, 9.23, 12.256], [1.972, 9.331, 7.873], [1.638, 6.504, 6.918], [9.007, 4.094, 11.231], [1.79, 1.526, 15.922], [4.186, 5.483, 11.088], [9.27, 1.555, 6.59], [6.573, 7.714, 5.847], [0.377, 6.782, 10.807], [0.367, 1.914, 6.312], [4.869, 4.063, 5.662], [10.054, 6.466, 16.447], [4.868, 2.918, 7.996], [9.285, 6.987, 6.308], [3.149, 9.836, 8.865], [7.923, 8.897, 15.689], [9.59, 3.572, 8.634], [6.321, 9.27, 5.374], [6.407, 3.245, 14.666], [9.541, 9.507, 8.216], [2.028, 0.718, 10.903], [3.066, 2.214, 6.074], [2.904, 6.038, 10.285], [0.346, 6.641, 5.916], [5.329, 4.832, 21.394], [8.806, 4.673, 21.373], [10.609, 0.252, 21.76], [3.559, 0.875, 23.992], [7.046, 0.625, 21.97], [8.808, 9.967, 23.513], [5.35, 10.269, 21.322], [7.057, 7.562, 25.527], [10.594, 1.561, 20.063], [3.908, 8.796, 21.131], [9.116, 8.302, 20.323], [1.54, 10.426, 17.644], [10.558, 6.123, 24.003], [3.554, 4.749, 25.477], [8.812, 3.458, 25.1], [4.675, 8.321, 18.334], [5.31, 8.71, 25.097], [7.418, 7.431, 18.035], [1.81, 7.239, 23.711], [5.307, 1.994, 23.706], [5.309, 7.241, 23.709], [3.556, 9.999, 25.46], [8.868, 5.76, 19.674], [8.617, 9.958, 21.313], [10.464, 5.787, 21.909], [1.757, 0.136, 19.735], [1.95, 6.718, 15.05], [6.714, 9.017, 20.459], [10.557, 7.561, 25.526], [3.559, 6.122, 24.003], [1.594, 7.862, 20.612], [3.556, 7.348, 19.773], [3.603, 5.994, 21.816], [5.343, 0.865, 19.646], [7.058, 6.125, 24.0], [3.464, 1.88, 19.776], [10.562, 2.309, 25.52], [8.772, 0.729, 19.899], [8.809, 8.713, 25.098], [7.979, 4.016, 17.394], [8.814, 4.717, 23.52], [1.813, 1.993, 23.701], [1.804, 9.965, 23.513], [6.973, 3.778, 20.677], [7.061, 10.005, 25.469], [3.808, 5.888, 16.971], [5.314, 9.966, 23.514], [10.563, 4.751, 25.478], [1.994, 9.582, 21.444], [3.559, 2.305, 25.527], [7.144, 6.07, 21.883], [3.299, 1.009, 17.858], [5.304, 4.715, 23.521], [5.308, 3.458, 25.102], [5.391, 6.243, 19.894], [7.059, 4.752, 25.471], [3.648, 8.1, 16.63], [7.349, 7.091, 19.992], [4.006, 1.22, 15.896], [4.078, 3.355, 21.048], [8.807, 7.242, 23.709], [10.56, 0.874, 23.994], [7.058, 2.312, 25.523], [1.809, 8.709, 25.098], [7.058, 0.876, 23.995], [3.561, 7.559, 25.529], [10.558, 10.003, 25.468], [8.81, 1.993, 23.707], [3.48, 0.726, 21.73], [1.743, 2.784, 19.908], [1.811, 3.458, 25.099], [1.809, 4.714, 23.518], [3.656, 0.676, 14.012], [4.224, 3.565, 18.425], [10.78, 3.552, 15.315], [9.152, 2.194, 16.53], [5.078, 10.016, 16.246], [10.684, 1.392, 18.054], [7.304, 8.114, 12.202], [6.506, 2.83, 18.589], [1.374, -0.007, 14.136], [10.039, 6.094, 13.787], [1.782, 4.591, 21.249], [2.443, 9.615, 15.965], [4.829, 7.595, 15.038], [5.091, 4.443, 10.205], [2.501, 5.58, 19.201], [5.777, 2.737, 13.289], [10.563, 7.319, 18.822], [7.784, 5.929, 16.418], [5.651, 2.397, 15.882], [7.492, 1.132, 17.516], [3.988, 5.529, 14.498], [10.024, 3.184, 21.056], [9.589, 7.908, 12.136], [3.885, 2.272, 12.288], [2.158, 8.25, 18.14], [5.958, 9.321, 14.213], [9.743, 3.808, 13.289], [9.824, 0.303, 15.261], [6.614, 9.672, 17.951], [1.926, 3.966, 17.24]]}, "notes_on_the_results": {"known_limit": "Where our DFT code holds a lanthanide's 4f shell in the core, it uses pslibrary's PAW files with an added f projector. That projector was set by agreement with VASP, so a repeat in VASP isn't wholly independent. "}, "run_times": ["melt and quench of 2 cells with the learned potential PET-MAD, 64 runs (174 atoms): 3,325 to 5,804 s each on 4 vCPUs (AMD EPYC, Intel Xeon).", "r²SCAN relaxation in our DFT code, 128 runs (174 atoms): 193 to 1,130 s each on 16 vCPUs (AMD EPYC, Intel Xeon).", "HSE06 single point in our DFT code, 4 runs (174 atoms): 570 to 1,102 s each on 16 vCPUs (AMD EPYC, Intel Xeon)."]}